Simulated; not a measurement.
{"material": "amorphous Al₂Ba₂O₅ on monolayer MoS₂", "family": "amorphous insulators on monolayer channels", "design": {"channel": "MoS2", "host": "Al", "guest": "Ba", "share": 0.5, "nitrogen": 0}, "what": "one periodic stack of amorphous Al₂Ba₂O₅ and monolayer MoS₂, with two interfaces", "formula": "Al26Ba26Mo12H8O69S24", "method": "A stack is periodic, with one perfect trigonal prismatic sheet of 12 formula units between the two faces of a film of the insulator. The film was melted and quenched alone by the learned potential PET-MAD, with every mass set to 25 u, and four hydrogens on each face, which extra anions balance (two H₂O in an oxide). Restraints kept it within 21 Å, the anions apart, and each hydrogen on an anion near its face. That potential, with D3's dispersion, laid the sheet on the film and set the stack's height. Then r²SCAN+rVV10 relaxed its atoms for up to about eight steps at Γ, and r²SCAN at one other k-point lined up the sheet and the film's middle by the potentials at their atoms. The insulator's edges are medians over 6 cells of the glass alone, which PET-MAD quenched and r²SCAN relaxed. They are from PBE0 with 1/ε∞ of exact exchange, in one snapshot of PET-MAD's zero-point and 300 K vibrations. The sheet is cut from the 2H crystal, as r²SCAN+rVV10 relaxes that. Its edges are the free sheet's in HSE06, each moved as spin–orbit coupling moves r²SCAN's. The code is our DFT code, but for the crystal, the spin–orbit shifts and the glass's ε∞, which are VASP's.", "check_against_measurements": {"summary": "This method failed its check, against 20 barriers for holes by photoemission on MoS₂ and WS₂ of one or more layers. A change of insulator was 1.31 eV off (root mean square), where 0.5 was allowed and predicting no change gives 1.28. The values were 1.0 eV off, and the worst, one each of TiO₂ and ZnO, 2.5 eV. Three changes of channel on silica were 0.95 eV off, against 0.57. Six conduction edges by internal photoemission were from 0.4 eV too low to 1.4 eV too high. These figures are from before hydrogen was tethered to the anions in the melt. The channel's gap, which the barrier for electrons subtracts, is unchecked, as are the density, the permittivity and the bonds.", "properties": {}}, "caveats": ["The barriers rest on the dipoles of the film's faces, which the potential and the assumed amount of hydrogen set, and the standard errors leave that out. The potential feels no long-range field, and nothing keeps a film unpolarised. So a stack's barriers are for the film's middle, between faces whose own can differ by 2 eV. An insulator that is grown on a sheet may meet it quite differently, and its screening of the sheet's gap isn't included.", "A stack has a gap if r²SCAN gives it over 0.3 eV at its one k-point. The others are averaged in, and the mean is unsound if they are the majority.", "By our own rule, a cell is partly crystallised if its cations' strongest Bragg peak is over half a perfect crystal's. Glassy ones have 0.15 to 0.4 of it, and some lie between.", "The hybrid's gaps of these glasses can miss those of real films by about 2 eV either way. Silica's is 9.9 eV against a measured 8.9 (Afanas'ev and Stesmans, 2000).", "The quick quench leaves defects in some films, such as molecules of water, or silicon with under four anions."], "against_photoemission": "This very pair wasn't compared. In the check's Al₂O₃ on monolayer MoS₂, the insulator's conduction edge over the channel's valence edge is 0.31 eV above one group's measured value, and the barrier for holes is 0.61 eV below one group's measured value. In the check's Al₂O₃ on multilayer MoS₂, the barrier for holes is within 0.1 eV of the median of 2 series of measurements (whose values span 0.0 eV). In the check's Al₀.₅₇Hf₀.₄₃O₁.₇₂ on multilayer MoS₂, the barrier for holes is 0.18 eV below one group's measured value. In the check's Al₀.₇₁Hf₀.₂₉O₁.₆₅ on multilayer MoS₂, the barrier for holes is 0.25 eV below one group's measured value. This design may miss by another amount.", "this_stack": {"electron_barrier_ev": null, "hole_barrier_ev": null, "r2scan_gap_at_one_k_point_ev": 0.178}, "mean_of_all_stacks": {"electron_barrier_ev": null, "hole_barrier_ev": null, "percent_with_a_gap": 31.25}, "partly_crystallised": false, "strongest_bragg_peak_of_the_cations": 0.152, "closest_pair_across_without_hydrogen": {"atoms": "S–O", "angstrom": 3.13}, "hydrogens_on_no_anion": 0, "oxygens_with_two_or_more_hydrogens": 0, "quench_ps": 14.7, "structure_from_learned_potential": {"lattice_angstrom": [[11.0, 0.0, 0.0], [-5.5, 9.526, 0.0], [0.0, 0.0, 27.718]], "sites_fractional": [["Mo", 0.1707, 0.6662, 0.0526], ["S", 0.8372, 0.3321, 0.9971], ["S", 0.8382, 0.3331, 0.1092], ["Mo", 0.338, 0.0003, 0.0531], ["S", 0.0037, 0.6664, 0.9972], ["S", 0.0044, 0.6661, 0.1087], ["Mo", 0.1697, 0.1658, 0.0537], ["S", 0.8397, 0.8347, 0.9987], ["S", 0.8384, 0.8335, 0.11], ["Mo", 0.3377, 0.498, 0.0533], ["S", 0.0033, 0.1649, 0.9975], ["S", 0.0045, 0.1675, 0.1099], ["Mo", 0.5053, 0.8335, 0.0534], ["S", 0.1708, 0.4984, 0.997], ["S", 0.1711, 0.4989, 0.1082], ["Mo", 0.5041, 0.332, 0.0537], ["S", 0.1705, 0.9997, 0.9975], ["S", 0.1713, 0.0009, 0.1091], ["Mo", 0.6731, 0.6667, 0.0538], ["S", 0.3356, 0.3302, 0.998], ["S", 0.3373, 0.3326, 0.1097], ["Mo", 0.8381, 0.0001, 0.0541], ["S", 0.5057, 0.666, 0.9979], ["S", 0.5051, 0.6656, 0.1091], ["Mo", 0.6717, 0.1662, 0.0535], ["S", 0.3387, 0.8335, 0.9969], ["S", 0.3369, 0.8328, 0.1087], ["Mo", 0.8381, 0.4986, 0.0532], ["S", 0.5056, 0.1668, 0.9974], ["S", 0.5049, 0.166, 0.1097], ["Mo", 0.0047, 0.8335, 0.0537], ["S", 0.6722, 0.4998, 0.9976], ["S", 0.6721, 0.4991, 0.1096], ["Mo", 0.003, 0.3314, 0.053], ["S", 0.6722, 1.0, 0.9975], ["S", 0.6708, 0.9999, 0.1099], ["O", 0.1783, 0.9774, 0.5761], ["Al", 0.8603, 0.7574, 0.4394], ["O", 0.6391, 0.879, 0.5547], ["O", 0.7398, 0.1643, 0.6091], ["Al", 0.8026, 0.2096, 0.2763], ["Ba", 0.2862, 0.3332, 0.5686], ["Ba", 0.0073, 0.4347, 0.5671], ["O", 0.9915, 0.2513, 0.4223], ["Ba", 0.0021, 0.0305, 0.6938], ["O", 0.7121, 0.7772, 0.8918], ["Al", 0.1036, 0.7974, 0.5888], ["O", 0.8281, 0.7274, 0.5011], ["Al", 0.1207, 0.6457, 0.3399], ["O", 0.2274, 0.8224, 0.3577], ["O", 0.5345, 0.6647, 0.3748], ["O", 0.5903, 0.4555, 0.6876], ["Ba", 0.5776, 0.1409, 0.3709], ["O", 0.4876, 0.5261, 0.8007], ["O", 0.0774, 0.1948, 0.7718], ["Al", 0.3738, 0.8128, 0.5959], ["O", 0.8217, 0.1917, 0.7945], ["Ba", 0.7135, 0.5557, 0.8486], ["O", 0.7284, 0.6639, 0.3034], ["Ba", 0.1783, 0.1344, 0.2437], ["Ba", 0.2397, 0.7703, 0.4613], ["Ba", 0.3379, 0.0507, 0.6699], ["O", 0.1989, 0.9067, 0.2167], ["O", 0.4248, 0.2248, 0.7514], ["Ba", 0.3903, 0.5319, 0.2762], ["O", 0.3636, 0.6626, 0.5707], ["Al", 0.8021, 0.264, 0.6644], ["O", 0.4522, 0.6599, 0.7173], ["O", 0.794, 0.4625, 0.5321], ["Ba", 0.6297, 0.9836, 0.7303], ["Ba", 0.44, 0.6697, 0.875], ["O", 0.0332, 0.8977, 0.3111], ["O", 0.5742, 0.9399, 0.4199], ["Al", 0.6325, 0.5862, 0.3557], ["O", 0.6336, 0.2205, 0.6902], ["O", 0.3024, 0.0247, 0.4759], ["O", 0.2611, 0.021, 0.8212], ["O", 0.4713, 0.4463, 0.8965], ["O", 0.0947, 0.8658, 0.7345], ["Ba", 0.3855, 0.8932, 0.2681], ["Al", 0.9067, 0.7253, 0.2957], ["Al", 0.0515, 0.5244, 0.8225], ["O", 0.7411, 0.758, 0.7435], ["Al", 0.0433, 0.248, 0.4819], ["O", 0.2264, 0.3019, 0.3322], ["O", 0.0693, 0.4544, 0.7666], ["Ba", 0.5834, 0.4466, 0.4808], ["O", 0.9063, 0.1814, 0.5229], ["O", 0.8548, 0.3501, 0.2381], ["O", 0.5774, 0.8168, 0.8045], ["Al", 0.595, 0.3317, 0.7265], ["O", 0.505, 0.6874, 0.4728], ["Al", 0.2244, 0.1109, 0.4475], ["O", 0.9008, 0.2139, 0.7003], ["O", 0.23, 0.2185, 0.6512], ["O", 0.1572, 0.491, 0.8652], ["Al", 0.354, 0.2666, 0.3536], ["Ba", 0.2915, 0.2703, 0.8363], ["Al", 0.5155, 0.6967, 0.5367], ["Ba", 0.0702, 0.5563, 0.2144], ["Ba", 0.6129, 0.6843, 0.6475], ["O", 0.1133, 0.9996, 0.4026], ["O", 0.1709, 0.4186, 0.4979], ["O", 0.4024, 0.939, 0.551], ["Ba", 0.9321, 0.0514, 0.357], ["Ba", 0.3188, 0.3848, 0.7194], ["O", 0.7934, 0.9442, 0.6382], ["Ba", 0.8335, 0.9631, 0.8259], ["Ba", 0.2808, 0.4742, 0.4126], ["O", 0.0704, 0.5254, 0.3887], ["O", 0.9755, 0.8258, 0.8336], ["O", 0.3974, 0.3415, 0.2315], ["O", 0.9181, 0.7228, 0.5983], ["O", 0.2037, 0.6165, 0.2933], ["O", 0.0739, 0.6955, 0.5357], ["O", 0.6183, 0.1232, 0.2826], ["Ba", 0.6371, 0.3898, 0.2493], ["O", 0.4426, 0.2257, 0.5472], ["O", 0.9334, 0.694, 0.2352], ["O", 0.1283, 0.1483, 0.4893], ["O", 0.9423, 0.6124, 0.3331], ["O", 0.7431, 0.597, 0.404], ["Al", 0.9742, 0.2717, 0.7586], ["Al", 0.173, 0.9478, 0.3527], ["O", 0.1315, 0.703, 0.8077], ["Ba", 0.6401, 0.373, 0.6056], ["Al", 0.4205, 0.087, 0.7895], ["O", 0.5442, 0.56, 0.5585], ["O", 0.8002, 0.3785, 0.4105], ["O", 0.8787, 0.4383, 0.8459], ["Al", 0.6747, 0.9819, 0.6099], ["O", 0.8764, 0.0977, 0.261], ["O", 0.3557, 0.2671, 0.4187], ["O", 0.9911, 0.7106, 0.4306], ["Al", 0.9325, 0.3449, 0.3888], ["Al", 0.8917, 0.643, 0.5377], ["O", 0.861, 0.246, 0.3371], ["O", 0.3265, 0.1022, 0.3314], ["O", 0.3988, 0.957, 0.7484], ["Al", 0.1286, 0.8605, 0.7966], ["Ba", 0.655, 0.0895, 0.501], ["O", 0.5736, 0.18, 0.8235], ["Al", 0.7496, 0.2972, 0.8104], ["Al", 0.6016, 0.7958, 0.4225], ["Al", 0.3298, 0.0467, 0.5385], ["O", 0.7337, 0.4124, 0.7674], ["Ba", 0.8805, 0.6266, 0.7094], ["Al", 0.8879, 0.5598, 0.3958], ["O", 0.7874, 0.861, 0.4234], ["O", 0.526, 0.4068, 0.3404], ["O", 0.372, 0.6982, 0.212], ["Al", 0.5666, 0.6826, 0.7662], ["Ba", 0.9223, 0.9602, 0.551], ["O", 0.8893, 0.4405, 0.649], ["O", 0.509, 0.8949, 0.6395], ["O", 0.2162, 0.7761, 0.6282], ["Ba", 0.244, 0.6998, 0.7213], ["H", 0.2223, 0.9161, 0.1829], ["H", 0.0183, 0.7777, 0.2229], ["H", 0.8329, 0.0379, 0.2337], ["H", 0.4237, 0.7172, 0.1824], ["H", 0.1028, 0.4495, 0.8938], ["H", 0.0035, 0.8268, 0.8666], ["H", 0.7389, 0.7826, 0.925], ["H", 0.4735, 0.4217, 0.9296]]}, "structure_after_r2scan": {"lattice_angstrom": [[11.0, 0.0, 0.0], [-5.5, 9.526, 0.0], [0.0, 0.0, 27.718]], "sites_fractional": [["Mo", 0.2036, 0.7341, 0.055], ["S", 0.869, 0.3995, 0.9987], ["S", 0.8695, 0.3998, 0.1112], ["Mo", 0.3702, 0.0673, 0.0561], ["S", 0.0364, 0.7345, 0.9989], ["S", 0.0365, 0.7325, 0.1115], ["Mo", 0.204, 0.235, 0.0564], ["S", 0.8716, 0.9015, 0.9999], ["S", 0.8704, 0.9005, 0.1124], ["Mo", 0.3705, 0.5661, 0.0554], ["S", 0.0369, 0.2329, 0.9994], ["S", 0.0363, 0.2349, 0.1124], ["Mo", 0.537, 0.9009, 0.0555], ["S", 0.204, 0.5671, 0.9986], ["S", 0.2037, 0.5665, 0.1106], ["Mo", 0.5354, 0.4002, 0.0561], ["S", 0.204, 0.0682, 0.9998], ["S", 0.2038, 0.0684, 0.1126], ["Mo", 0.7044, 0.7337, 0.0556], ["S", 0.3685, 0.3993, 0.9997], ["S", 0.3702, 0.4009, 0.1132], ["Mo", 0.8698, 0.067, 0.056], ["S", 0.5377, 0.7338, 0.9992], ["S", 0.5379, 0.7338, 0.1114], ["Mo", 0.7029, 0.2332, 0.0556], ["S", 0.3706, 0.9016, 0.9992], ["S", 0.37, 0.8995, 0.1119], ["Mo", 0.8697, 0.5663, 0.0552], ["S", 0.5358, 0.2335, 0.9996], ["S", 0.5368, 0.2339, 0.1127], ["Mo", 0.0373, 0.9009, 0.056], ["S", 0.7025, 0.566, 0.9994], ["S", 0.7038, 0.5668, 0.1122], ["Mo", 0.0363, 0.4001, 0.0548], ["S", 0.7039, 0.0672, 0.9992], ["S", 0.7028, 0.0669, 0.1123], ["O", 0.1409, 0.9627, 0.5726], ["Al", 0.8246, 0.728, 0.4416], ["O", 0.61, 0.8636, 0.5522], ["O", 0.7251, 0.1343, 0.6091], ["Al", 0.7841, 0.1993, 0.2752], ["Ba", 0.2451, 0.31, 0.5738], ["Ba", 0.9859, 0.4258, 0.5619], ["O", 0.9802, 0.2393, 0.419], ["Ba", 0.9958, 0.9939, 0.6882], ["O", 0.736, 0.7575, 0.8929], ["Al", 0.0735, 0.7864, 0.5887], ["O", 0.7869, 0.6972, 0.5033], ["Al", 0.1, 0.6313, 0.3397], ["O", 0.2057, 0.8083, 0.3565], ["O", 0.5159, 0.6554, 0.3719], ["O", 0.5974, 0.4198, 0.6875], ["Ba", 0.5614, 0.1361, 0.3716], ["O", 0.5106, 0.5044, 0.7994], ["O", 0.0881, 0.1612, 0.7666], ["Al", 0.3501, 0.8176, 0.5945], ["O", 0.8384, 0.164, 0.7907], ["Ba", 0.7363, 0.5316, 0.8457], ["O", 0.7068, 0.6455, 0.302], ["Ba", 0.1509, 0.118, 0.2462], ["Ba", 0.205, 0.7438, 0.4641], ["Ba", 0.3303, 0.0164, 0.6802], ["O", 0.1809, 0.8982, 0.2167], ["O", 0.4427, 0.1998, 0.7573], ["Ba", 0.3658, 0.5151, 0.2751], ["O", 0.3185, 0.6877, 0.5524], ["Al", 0.8069, 0.237, 0.6629], ["O", 0.4748, 0.6377, 0.7153], ["O", 0.7494, 0.4393, 0.5398], ["Ba", 0.6427, 0.9552, 0.7285], ["Ba", 0.4657, 0.647, 0.8711], ["O", 0.011, 0.8827, 0.3101], ["O", 0.5681, 0.9376, 0.4167], ["Al", 0.6085, 0.57, 0.3542], ["O", 0.6438, 0.1889, 0.6942], ["O", 0.2829, 0.0073, 0.4771], ["O", 0.2801, 0.9926, 0.8256], ["O", 0.4925, 0.417, 0.8965], ["O", 0.1147, 0.8435, 0.7361], ["Ba", 0.3684, 0.8864, 0.2707], ["Al", 0.8854, 0.7097, 0.2951], ["Al", 0.0752, 0.4957, 0.8194], ["O", 0.766, 0.7354, 0.7418], ["Al", 0.0269, 0.2352, 0.4793], ["O", 0.2038, 0.2816, 0.3273], ["O", 0.0903, 0.4265, 0.7628], ["Ba", 0.5433, 0.4368, 0.4863], ["O", 0.886, 0.1711, 0.5186], ["O", 0.8357, 0.3393, 0.2361], ["O", 0.6031, 0.792, 0.8029], ["Al", 0.6088, 0.3043, 0.7287], ["O", 0.4778, 0.6769, 0.4691], ["Al", 0.2068, 0.0953, 0.4469], ["O", 0.9149, 0.1899, 0.6955], ["O", 0.2413, 0.1908, 0.6544], ["O", 0.182, 0.4574, 0.8608], ["Al", 0.3301, 0.2488, 0.3517], ["Ba", 0.3085, 0.2449, 0.8344], ["Al", 0.4723, 0.6887, 0.533], ["Ba", 0.0527, 0.5479, 0.2149], ["Ba", 0.624, 0.6489, 0.6413], ["O", 0.0979, 0.9892, 0.4009], ["O", 0.1545, 0.4057, 0.4954], ["O", 0.4047, 0.9805, 0.5651], ["Ba", 0.906, 0.0326, 0.3582], ["Ba", 0.3343, 0.361, 0.7202], ["O", 0.7683, 0.9139, 0.6374], ["Ba", 0.8603, 0.9363, 0.822], ["Ba", 0.2646, 0.4616, 0.4117], ["O", 0.0555, 0.5136, 0.3884], ["O", 0.9958, 0.7934, 0.8344], ["O", 0.3738, 0.3287, 0.2237], ["O", 0.8892, 0.7093, 0.6021], ["O", 0.1822, 0.6028, 0.2923], ["O", 0.0339, 0.6782, 0.5366], ["O", 0.5997, 0.1198, 0.2817], ["Ba", 0.6138, 0.3703, 0.2497], ["O", 0.4011, 0.2283, 0.543], ["O", 0.9154, 0.6828, 0.2342], ["O", 0.1073, 0.1319, 0.4878], ["O", 0.9206, 0.5968, 0.333], ["O", 0.7118, 0.5722, 0.4037], ["Al", 0.9895, 0.2437, 0.754], ["Al", 0.1524, 0.9338, 0.3513], ["O", 0.1567, 0.6755, 0.8064], ["Ba", 0.5949, 0.2906, 0.6078], ["Al", 0.4425, 0.0615, 0.795], ["O", 0.4815, 0.5479, 0.56], ["O", 0.7846, 0.3627, 0.4103], ["O", 0.9048, 0.41, 0.8447], ["Al", 0.647, 0.9501, 0.6103], ["O", 0.852, 0.0826, 0.2596], ["O", 0.3369, 0.2503, 0.4165], ["O", 0.9607, 0.6911, 0.4315], ["Al", 0.9182, 0.3331, 0.3874], ["Al", 0.8514, 0.6196, 0.5431], ["O", 0.8457, 0.2368, 0.3353], ["O", 0.3059, 0.0865, 0.3282], ["O", 0.4159, 0.929, 0.7543], ["Al", 0.1516, 0.8333, 0.7977], ["Ba", 0.6329, 0.078, 0.501], ["O", 0.5971, 0.1576, 0.828], ["Al", 0.7707, 0.2707, 0.8101], ["Al", 0.5817, 0.7855, 0.4204], ["Al", 0.3018, 0.046, 0.5397], ["O", 0.7513, 0.3877, 0.7683], ["Ba", 0.8943, 0.5999, 0.7063], ["Al", 0.8614, 0.5425, 0.3954], ["O", 0.7652, 0.8414, 0.4247], ["O", 0.4984, 0.3928, 0.3365], ["O", 0.3574, 0.6942, 0.2114], ["Al", 0.5908, 0.6588, 0.7634], ["Ba", 0.8917, 0.9452, 0.5456], ["O", 0.8886, 0.4118, 0.6463], ["O", 0.4797, 0.8604, 0.6397], ["O", 0.1906, 0.7693, 0.6272], ["Ba", 0.2655, 0.679, 0.7189], ["H", 0.2099, 0.9092, 0.1835], ["H", 0.0006, 0.768, 0.2229], ["H", 0.7995, 0.0149, 0.2349], ["H", 0.4202, 0.716, 0.1845], ["H", 0.1259, 0.4164, 0.8893], ["H", 0.0259, 0.8025, 0.8676], ["H", 0.7695, 0.7601, 0.9251], ["H", 0.4996, 0.3851, 0.9281]]}, "definitions": "The barrier for holes is the channel's valence edge less the insulator's, and that for electrons is the insulator's conduction edge less the channel's. By our own rule, the glass's valence edge passes over one filled level for every 20 anions, which in oxides usually puts it 0.2 to 0.7 eV under the highest, and with nitrogen can put it further. Its conduction edge passes over up to as many empty levels that are spread over fewer than ten atoms.", "notes_on_the_results": {"why_null": "Most of this design's stacks have no gap, so charge can cross their interfaces and pin the line-up. The mean barriers are left null, as are those of each stack with no gap."}, "run_times": ["r²SCAN and HSE06 on the channel in our DFT code, 2 runs (3 to 12 atoms): 8 to 30 s each on 16 vCPUs (AMD EPYC, Intel Xeon).", "melt, quench and vibrations of the glass with PET-MAD, 6 runs (108 atoms): 2,791 to 3,076 s each on 4 vCPUs (AMD EPYC).", "r²SCAN relaxation of the glass in our DFT code, 6 runs (108 atoms): 156 to 1,293 s each on 16 vCPUs (AMD EPYC, Intel Xeon).", "levels of the glass in our DFT code, once with HSE06 and twice with dielectric-dependent PBE0, 6 runs (108 atoms): 213 to 535 s each on 16 vCPUs (AMD EPYC, Intel Xeon).", "melt and quench of the film with PET-MAD, 16 runs (129 atoms): 1,445 to 2,740 s each on 4 vCPUs (AMD EPYC, Intel Xeon).", "relaxation of the sheet on the film with PET-MAD and D3, 16 runs (165 atoms): 342 to 574 s each on 4 vCPUs (AMD EPYC).", "r²SCAN+rVV10 relaxation of the stack in our DFT code, 16 runs (165 atoms): 87 to 425 s each on 16 vCPUs (AMD EPYC, Intel Xeon)."]}